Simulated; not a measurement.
{"formula": "C30H20Cd3N14S12", "space_group": "P-1", "property": "electric field gradients and quadrupole couplings", "method": {"name": "r²SCAN+rVV10", "program": "dft", "known_error": "In our tests on 74 crystals, 83 quadrupole couplings of various elements lay typically 10% from the measured ones, and within 25% four times in five, though small ones can be far off."}, "notes": ["The gradients are for atoms at rest. Vzz is the tensor's principal value of largest size. A coupling is the size of eQVzz/h, for the isotope's tabulated quadrupole moment Q (Stone, IAEA, INDC(NDS)-0833, 2021). A site's number counts its element's sites in the structure's order.", "Our tests had no ²H, and no ¹⁴N in a molecule. Where water or a CH₃, NH₃ or NH₄ group turns, a measured coupling is an average, and can be far smaller.", "The remaining notes are on the crystal's structure and ground state.", "The gap in r²SCAN+rVV10 is typically 20 to 30% too narrow, by our tests."], "caution": "Some of these results are doubtful; see the notes after them.", "structure": {"cell": {"a": 5.705, "b": 10.752, "c": 17.448, "alpha": 88.85, "beta": 86.14, "gamma": 89.02}, "sites": [["Cd", "1a", 0, 0, 0], ["Cd", "2i", 0.1105, 0.6493, 0.425], ["C", "2i", 0.0392, 0.1147, 0.3611], ["C", "2i", 0.038, 0.9784, 0.2297], ["C", "2i", 0.1286, 0.9737, 0.6477], ["C", "2i", 0.2075, 0.1369, 0.3007], ["C", "2i", 0.2096, 0.0661, 0.2346], ["C", "2i", 0.2352, 0.7266, 0.946], ["C", "2i", 0.2316, 0.3483, 0.1819], ["C", "2i", 0.2353, 0.4353, 0.123], ["C", "2i", 0.3728, 0.5118, 0.587], ["C", "2i", 0.3527, 0.7447, 0.2672], ["C", "2i", 0.404, 0.2023, 0.5362], ["C", "2i", 0.4135, 0.5621, 0.7773], ["C", "2i", 0.422, 0.4765, 0.8366], ["C", "2i", 0.4097, 0.3488, 0.2332], ["C", "2i", 0.4893, 0.8814, 0.0671], ["N", "2i", 0.1261, 0.0382, 0.7126], ["N", "2i", 0.2146, 0.2449, 0.5319], ["N", "2i", 0.2482, 0.6388, 0.9866], ["N", "2i", 0.3059, 0.9327, 0.0729], ["N", "2i", 0.4039, 0.5207, 0.1156], ["N", "2i", 0.4412, 0.5339, 0.4103], ["N", "2i", 0.4688, 0.2029, 0.7374], ["H", "2i", 0.0288, 0.9197, 0.1804], ["H", "2i", 0.0355, 0.1667, 0.4136], ["H", "2i", 0.0913, 0.2817, 0.1862], ["H", "2i", 0.1055, 0.4398, 0.0804], ["H", "2i", 0.2568, 0.1053, 0.7198], ["H", "2i", 0.2685, 0.993, 0.6043], ["H", "2i", 0.2712, 0.5591, 0.7393], ["H", "2i", 0.2945, 0.4037, 0.8472], ["H", "2i", 0.3395, 0.0781, 0.1869], ["H", "2i", 0.3925, 0.5821, 0.0691], ["S", "2i", 0.1104, 0.5759, 0.5861], ["S", "2i", 0.0989, 0.674, 0.274], ["S", "2i", 0.2131, 0.8483, 0.8889], ["S", "2i", 0.257, 0.1919, 0.9408], ["S", "2i", 0.3358, 0.8608, 0.4583], ["S", "2i", 0.4212, 0.2501, 0.3137]], "relaxed_in": "r²SCAN+rVV10", "starting_structure": "a measured one from the Crystallography Open Database"}, "values": {"sites": {"Cd1": {"Vzz_1e21_V_per_m2": -4.37, "asymmetry": 0.88}, "Cd2": {"Vzz_1e21_V_per_m2": -9.07, "asymmetry": 0.29}, "C1": {"Vzz_1e21_V_per_m2": 3.07, "asymmetry": 0.31}, "C2": {"Vzz_1e21_V_per_m2": -3.54, "asymmetry": 0.9}, "C3": {"Vzz_1e21_V_per_m2": -3.21, "asymmetry": 0.82}, "C4": {"Vzz_1e21_V_per_m2": -2.96, "asymmetry": 0.62}, "C5": {"Vzz_1e21_V_per_m2": 3.14, "asymmetry": 0.33}, "C6": {"Vzz_1e21_V_per_m2": -3.2, "asymmetry": 0.07}, "C7": {"Vzz_1e21_V_per_m2": 2.48, "asymmetry": 0.47}, "C8": {"Vzz_1e21_V_per_m2": -3.4, "asymmetry": 0.9}, "C9": {"Vzz_1e21_V_per_m2": -3.1, "asymmetry": 0.03}, "C10": {"Vzz_1e21_V_per_m2": -3.05, "asymmetry": 0.02}, "C11": {"Vzz_1e21_V_per_m2": -3.32, "asymmetry": 0.06}, "C12": {"Vzz_1e21_V_per_m2": 2.32, "asymmetry": 0.36}, "C13": {"Vzz_1e21_V_per_m2": -3.35, "asymmetry": 0.82}, "C14": {"Vzz_1e21_V_per_m2": -3.1, "asymmetry": 0.79}, "C15": {"Vzz_1e21_V_per_m2": -3.32, "asymmetry": 0.07}, "N1": {"Vzz_1e21_V_per_m2": -2.23, "asymmetry": 0.92, "Vzz_axis": "towards a neighbouring H", "isotope": "14N", "quadrupole_coupling_size_MHz": 1.1, "highest_NQR_line_MHz": 1.08}, "N2": {"Vzz_1e21_V_per_m2": -3.25, "asymmetry": 0.24, "Vzz_axis": "towards a neighbouring C", "isotope": "14N", "quadrupole_coupling_size_MHz": 1.6, "highest_NQR_line_MHz": 1.3}, "N3": {"Vzz_1e21_V_per_m2": -4.8, "asymmetry": 0.23, "Vzz_axis": "towards a neighbouring C", "isotope": "14N", "quadrupole_coupling_size_MHz": 2.37, "highest_NQR_line_MHz": 1.92}, "N4": {"Vzz_1e21_V_per_m2": -3.74, "asymmetry": 0.29, "Vzz_axis": "towards a neighbouring C", "isotope": "14N", "quadrupole_coupling_size_MHz": 1.85, "highest_NQR_line_MHz": 1.52}, "N5": {"Vzz_1e21_V_per_m2": 2.32, "asymmetry": 0.13, "Vzz_axis": "at 85° to the line to its nearest atom, an H", "isotope": "14N", "quadrupole_coupling_size_MHz": 1.15, "highest_NQR_line_MHz": 0.897}, "N6": {"Vzz_1e21_V_per_m2": -3.58, "asymmetry": 0.01, "Vzz_axis": "towards a neighbouring C", "isotope": "14N", "quadrupole_coupling_size_MHz": 1.77, "highest_NQR_line_MHz": 1.33}, "N7": {"Vzz_1e21_V_per_m2": -4.62, "asymmetry": 0.22, "Vzz_axis": "towards a neighbouring C", "isotope": "14N", "quadrupole_coupling_size_MHz": 2.28, "highest_NQR_line_MHz": 1.84}, "H1": {"Vzz_1e21_V_per_m2": 2.71, "asymmetry": 0.05, "isotope": "2H", "quadrupole_coupling_size_MHz": 0.187, "highest_NQR_line_MHz": 0.143}, "H2": {"Vzz_1e21_V_per_m2": 2.78, "asymmetry": 0.07, "isotope": "2H", "quadrupole_coupling_size_MHz": 0.192, "highest_NQR_line_MHz": 0.147}, "H3": {"Vzz_1e21_V_per_m2": 2.77, "asymmetry": 0.08, "isotope": "2H", "quadrupole_coupling_size_MHz": 0.192, "highest_NQR_line_MHz": 0.147}, "H4": {"Vzz_1e21_V_per_m2": 2.69, "asymmetry": 0.07, "isotope": "2H", "quadrupole_coupling_size_MHz": 0.186, "highest_NQR_line_MHz": 0.143}, "H5": {"Vzz_1e21_V_per_m2": 1.83, "asymmetry": 0.2, "isotope": "2H", "quadrupole_coupling_size_MHz": 0.126, "highest_NQR_line_MHz": 0.101}, "H6": {"Vzz_1e21_V_per_m2": 2.76, "asymmetry": 0.07, "isotope": "2H", "quadrupole_coupling_size_MHz": 0.191, "highest_NQR_line_MHz": 0.146}, "H7": {"Vzz_1e21_V_per_m2": 2.81, "asymmetry": 0.08, "isotope": "2H", "quadrupole_coupling_size_MHz": 0.194, "highest_NQR_line_MHz": 0.149}, "H8": {"Vzz_1e21_V_per_m2": 2.73, "asymmetry": 0.08, "isotope": "2H", "quadrupole_coupling_size_MHz": 0.189, "highest_NQR_line_MHz": 0.145}, "H9": {"Vzz_1e21_V_per_m2": 2.73, "asymmetry": 0.05, "isotope": "2H", "quadrupole_coupling_size_MHz": 0.188, "highest_NQR_line_MHz": 0.143}, "H10": {"Vzz_1e21_V_per_m2": 2.48, "asymmetry": 0.12, "isotope": "2H", "quadrupole_coupling_size_MHz": 0.171, "highest_NQR_line_MHz": 0.134}, "S1": {"Vzz_1e21_V_per_m2": 20.8, "asymmetry": 0.09, "isotope": "33S", "quadrupole_coupling_size_MHz": 34.8, "highest_NQR_line_MHz": 17.4}, "S2": {"Vzz_1e21_V_per_m2": 21.3, "asymmetry": 0.43, "isotope": "33S", "quadrupole_coupling_size_MHz": 35.7, "highest_NQR_line_MHz": 18.4}, "S3": {"Vzz_1e21_V_per_m2": 21.2, "asymmetry": 0.26, "isotope": "33S", "quadrupole_coupling_size_MHz": 35.5, "highest_NQR_line_MHz": 18.0}, "S4": {"Vzz_1e21_V_per_m2": 20.9, "asymmetry": 0.3, "isotope": "33S", "quadrupole_coupling_size_MHz": 35.1, "highest_NQR_line_MHz": 17.8}, "S5": {"Vzz_1e21_V_per_m2": 20.8, "asymmetry": 0.3, "isotope": "33S", "quadrupole_coupling_size_MHz": 35.0, "highest_NQR_line_MHz": 17.7}, "S6": {"Vzz_1e21_V_per_m2": -21.7, "asymmetry": 0.88, "isotope": "33S", "quadrupole_coupling_size_MHz": 36.5, "highest_NQR_line_MHz": 20.4}}}, "ground_state": {"method": "r²SCAN+rVV10", "program": "dft", "energy_above_hull_meV_per_atom": 249, "magnetic_order": "none"}, "notes_on_the_results": {"notes": ["By Löwdin's projections, N3's p orbital along the axis of Vzz holds 1.45 electrons, and the two across it 1.22 each on average; N4's p orbital along the axis of Vzz holds 1.46 electrons, and the two across it 1.25 each on average; N7's p orbital along the axis of Vzz holds 1.44 electrons, and the two across it 1.21 each on average. These counts move charge from anions to cations, so they compare only between sites with like neighbours, and to about 0.03 electron. In our tests such counts followed large changes of a gradient, but not always those of about 10%.", "Where the asymmetry is near 1, Vzz's sign and axis say little."]}, "run_times": {"this_property": ["r²SCAN+rVV10 single point with electric field gradients (79 atoms, 42 k-points): 53 s on 16 vCPUs (AMD EPYC).", "r²SCAN+rVV10 single point (79 atoms, 42 k-points): 80 s on 16 vCPUs (AMD EPYC).", "Together these used 35 vCPU-minutes."]}}